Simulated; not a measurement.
{"formula": "AgZn6Al3", "space_group": "P-3m1", "property": "optical response and colour of a metal", "method": {"name": "r²SCAN", "program": "dft", "known_error": "In our tests on 21 metals, its reflectance near 633 nm missed the measured one by 4 percentage points in the median, but by 19 to 28 in copper, TiN and AuAl₂, and in an earlier test by 38 in VN."}, "notes": ["The spectrum is that of independent particles, without local fields or spin–orbit coupling. The free electrons' damping isn't calculated, but taken as 0.1 eV. The transitions between bands are smeared by 0.1 eV, and their lifetimes, which would smooth peaks and dips, are left out.", "A reflectance is a flat surface's at normal incidence, and the colour is that of its mirror reflection in daylight. They and ε are means over polarisations. The film is free-standing and has that mean ε, and the sunlight is AM1.5G. The sphere is far smaller than the wavelength, and a value for a range is a mean over photon energy. The dip is the lowest clear local minimum from 390 to 750 nm, and its place is only rough.", "The lowest plasmon is taken as the first energy at which ε₁ rises through zero with an ε₂ under 2, or under 5 if that zero is sharp. The strongest peak of energy loss can lie far higher. Over 8 eV ε₁ often grazes zero, so the plasmon can be many eV wide, and another zero could have counted. Its energy hasn't been tested against measurement."], "structure": {"cell": {"a": 2.848, "c": 21.595}, "sites": [["Ag", "1a", 0, 0, 0], ["Zn", "2d", "1/3", "2/3", 0.1016], ["Zn", "2d", "1/3", "2/3", 0.3993], ["Zn", "2d", "1/3", "2/3", 0.6977], ["Al", "1b", 0, 0, 0.5], ["Al", "2c", 0, 0, 0.2015]], "relaxed_in": "r²SCAN", "starting_structure": "a calculated one from the Alexandria database"}, "values": {"unscreened_plasma_energy_of_free_electrons_eV": 8.35, "least_unscreened_plasma_energy_over_polarisations_eV": 7.53, "polarisation_of_plasmon_and_onset": "across c", "lowest_plasmon_eV": 13.02, "interband_onset_eV": null, "reflectance_percent": {"450 nm": 83, "550 nm": 82, "633 nm": 84, "650 nm": 84}, "permittivity_at_633_nm": {"ε1": -38, "ε2": 27}, "dip_in_reflectance": {"wavelength_nm": 530, "reflectance_percent": 82}, "interband_ε2": {"0.5 eV": 98, "0.75 eV": 92, "1 eV": 77, "1.25 eV": 62, "1.5 eV": 51, "2 eV": 24, "3 eV": 11, "5 eV": 1.8}, "plasmonic_quality_−ε1/ε2_at_633_nm": 1.4, "colour_CIELAB": {"L*": 93, "a*": 1, "b*": 0, "C*": 1}, "sunlight_absorbed_by_an_opaque_piece_percent": 16, "daylight_through_a_10_nm_film_percent": 11, "width_of_hyperbolic_range_eV": 0.0, "absorption_of_a_small_sphere_in_water_um2_per_um3": {"400 to 700 nm": 5.3, "700 to 1350 nm": 1.3}, "mean_interband_ε2_from_800_to_2500_nm": 75}, "ground_state": {"method": "r²SCAN", "program": "dft", "energy_above_hull_meV_per_atom": 30, "magnetic_order": "none"}, "notes_on_the_results": {"notes": ["The free electrons' plasma energy is 8.35 eV (8.7 across c and 7.5 along c). The plasmon is given for light polarised across c, where the crystal conducts best. With the transitions between bands, the lowest plasmon lies at 13.02 eV, where that polarisation's ε₁ rises through zero and ε₂, with the free electrons' part, is 0.65.", "For light polarised across c, the ε₂ of the transitions between bands is already over 1 at 0.3 eV, the lowest energy that is looked at, so no onset is given. A clear window, in which it stays under 1 just above the plasmon, is looked for only where the plasmon lies under 5 eV.", "At 633 nm, depending on the polarisation, it reflects 85% across c and 82% along c, a contrast of 4 points by the unrounded values.", "The absorption of a small sphere of it in water has no strong, clear peak between 0.5 and 5 eV, but rises to 61 μm² per μm³ by 5 eV. The sphere's plasmon needs ε₁ near −3.5 and a small ε₂."]}, "run_times": {"this_property": ["r²SCAN single point with independent-particle optics (10 atoms, 450 k-points, 99 bands, k·p interpolation between the k-points): 1.7 min on 4 vCPUs (AMD EPYC)."]}}